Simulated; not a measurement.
{"formula": "SrMn2Ge2", "space_group": "I4/mmm", "property": "Bader charges", "method": {"name": "r²SCAN, with Bader's analysis of the density", "program": "our DFT code", "known_error": "In our tests on over 100 crystals, our DFT code's and VASP's mean charges of an element differed by 0.01 e in the median, and by about 0.3 e at most, in perchlorates, where our DFT code's match a calculation with all the electrons."}, "notes": ["A Bader charge is not an oxidation state: in a salt it's usually smaller, and in an alloy it also counts how the atoms share the space.", "Our own script averages the atoms' charges, and gives any maximum of the density on a bond between two like atoms of a non-metal or metalloid to those atoms.", "Electrons between the atoms, as in an electride, count as an atom's unless the density has a maximum there.", "The remaining notes are on the crystal's structure and ground state.", "r²SCAN can give a metal moments that are too large, or that the real one lacks, and can choose the wrong order.", "r²SCAN's large moments on Mn made several metals' volumes over 5% too large in our tests."], "values": {"mean_charges_e": {"Sr": 1.38, "Mn": 0.48, "Ge": -1.17}, "mean_basin_volumes_Å3": {"Sr": 18.6, "Mn": 15.5, "Ge": 25.8}}, "structure": {"cell": {"a": 4.32, "c": 10.85}, "sites": [["Sr", "2a", 0, 0, 0], ["Mn", "4d", 0, 0.5, 0.25], ["Ge", "4e", 0, 0, 0.3785]], "relaxed_in": "r²SCAN", "starting_structure": "a calculated one from the Materials Project"}, "ground_state": {"method": "r²SCAN", "program": "our DFT code", "energy_above_hull_meV_per_atom": 0, "magnetic_order": "antiferromagnetic"}, "run_times": {"this_property": ["Our DFT code, r²SCAN single point with Bader charges (5 atoms, 864 k-points, spin-polarised): 47 s on 4 vCPUs (AMD EPYC)."]}}